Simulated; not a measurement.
{"property": "core-level binding energies and their shifts (XPS)", "molecule": "Te(iPr)2", "molecule_name": "diisopropyltellurium", "structure_from": "One conformer of a single free molecule, which r²SCAN+rVV10 in our DFT code relaxed from the learned potential OrbMol's. Some such vapours are largely dimers, and some of these compounds may never have been made.", "series": ["Core levels of compounds of Te, as free molecules, changing the ligands"], "definition": "A binding energy is the energy that takes one electron out of that atom's core shell, with the other electrons relaxed and the nuclei held, as in the main line of an X-ray photoelectron spectrum (XPS). It counts from the vacuum level. A shift is this line less the other, so that a positive one is a higher binding energy. Its initial-state part is the change in the depth of the shell's Kohn–Sham level without a hole, and its final-state part is the rest, which is negative where the hole is better screened. Satellites, multiplets and vibrations are left out.", "method": "Plane-wave PAW DFT in VASP 6.6.1, in r²SCAN, HSE06, RPBE and PBEsol, all on that one structure, with a cutoff of 450 eV, real-space projectors, Gaussian smearing of 0.05 eV and a cube 18 Å wide, with the Coulomb kernel cut off. The PAW files are Te, C and H. Each energy is the difference of two self-consistent total energies, with and without the hole (ΔSCF). The hole is spherical and has no spin, and the rest of the core is frozen. The runs have no spin. The electron leaves the molecule. With a hole the bands' fillings are held, with few or no empty bands, so VASP's warnings of too few bands and of their order are expected. The energy is minimised until a step gains under 3 meV, or for at most 40 steps (twice, if those still gain over 30), in PBEsol from the ground state's orbitals, and then in each other functional from the last one's. That aims at the state which grows out of the ground state, though where the hole pulls an empty level down, electrons can drift into it. Charges are Bader's, from critic2, and count the hole's own. They're only a rough guide to a shift, since a hole makes its atom's basin swell, and the border between two atoms of one element moves easily.", "scale": "The calculation gives only differences, so each functional is made to match one measured line of each element, which no shift depends on: Te 3d5/2 at 572.62 eV from the Fermi level in NiTe₂ (as given by Shelke et al., 2025), with HSE06 made to match r²SCAN on TeEt2 gas instead; C 1s at 290.84 eV in CH4 gas (as given by Wang and Chong, 2025). ", "known_errors": "Our lab check was on free molecules. r²SCAN missed 90 measured shifts between two gases or two atoms of one by 0.14 eV on average, or 7% of their mean size (HSE06 by 0.16 eV, RPBE by 0.21 eV and PBEsol by 0.17 eV), and by 0.8 at most, and had the right sign in 86 of the 86 of 0.2 eV or more. That met our own marks. It didn't cover all of this molecule's elements. The scale of Te is set in a metallic crystal, and carries over to other materials less well. On such scales r²SCAN's binding energies of gases were off from measurements by -0.1 to +0.1 eV for Sn, -1.2 to -0.3 eV for Ti, -1.1 to -0.3 eV for Cr, +0.3 to +0.4 eV for Fe and +0.2 to +0.9 eV for Co (at most 0.3%), and no other element was tested. A distance between such a line and another element's has that error too, and shifts between like compounds should be surer. On the molecules by which we chose the PAW files, r²SCAN's shifts differed on average from those of all-electron PySCF, whose whole core relaxes, by 0.27 eV for Te (5%; 3 molecules; 0.68 eV in the final-state part alone) and 0.05 eV for C (1%; 10 molecules; 0.03 eV in the final-state part alone). A line also depends on its structure: bonds 0.02 Å shorter moved one molecule's Hf 4f by 0.22 eV.", "lines": [{"line": "Te 3d5/2", "atom": "Te1", "which_is": "Te bonded to 2 C", "atoms_like_it_with_itself": 1, "bond_lengths_ang": {"C": [2.18, 2.18]}, "binding_energy_eV": {"r²SCAN": 578.97, "HSE06": 578.98, "RPBE": 578.81, "PBEsol": 578.83}, "shifts": [{"from": "free TeEt2's Te bonded to 2 C", "eV": {"r²SCAN": -0.33, "HSE06": -0.32, "RPBE": -0.32, "PBEsol": -0.32}, "initial-state_part_in_r²SCAN_eV": -0.13, "final-state_part_in_r²SCAN_eV": -0.2}], "in_r²SCAN": {"bader_charge_without_and_with_the_hole_e": [0.3, 0.4]}}, {"line": "C 1s", "atom": "C2", "which_is": "C bonded to 3 H and C", "atoms_like_it_with_itself": 4, "bond_lengths_ang": {"H": [1.09, 1.09, 1.1], "C": [1.52]}, "binding_energy_eV": {"r²SCAN": 290.46, "HSE06": 290.46, "RPBE": 290.39, "PBEsol": 290.47}, "shifts": [{"from": "free CH4's C bonded to 4 H", "eV": {"r²SCAN": -0.38, "HSE06": -0.38, "RPBE": -0.45, "PBEsol": -0.37}, "initial-state_part_in_r²SCAN_eV": 0.48, "final-state_part_in_r²SCAN_eV": -0.86}], "in_r²SCAN": {"bader_charge_without_and_with_the_hole_e": [-0.01, -1.07]}}, {"line": "C 1s", "atom": "C3", "which_is": "C bonded to H, 2 C and Te", "atoms_like_it_with_itself": 2, "bond_lengths_ang": {"H": [1.09], "C": [1.52, 1.52], "Te": [2.18]}, "binding_energy_eV": {"r²SCAN": 290.48, "HSE06": 290.51, "RPBE": 290.39, "PBEsol": 290.59}, "shifts": [{"from": "free CH4's C bonded to 4 H", "eV": {"r²SCAN": -0.36, "HSE06": -0.33, "RPBE": -0.45, "PBEsol": -0.25}, "initial-state_part_in_r²SCAN_eV": 1.38, "final-state_part_in_r²SCAN_eV": -1.74}], "in_r²SCAN": {"bader_charge_without_and_with_the_hole_e": [-0.2, -1.11]}}], "agreement_of_the_functionals": {"shifts_whose_sign_they_agree_on": 3, "shifts_whose_sign_they_disagree_on": 0, "their_mean_span": "0.10 eV, or 28% of the shifts' mean size"}, "structure": {"about": "In Å. The atoms with lines are numbered.", "atoms": ["Te1 0.00 0.00 0.00", "C2 -1.07 1.95 2.13", "C3 -1.43 1.10 -1.23", "C 0.26 1.53 1.54", "C 1.21 0.97 2.58", "H -0.90 2.73 2.89", "H -1.56 1.11 2.62", "H -1.75 2.36 1.39", "H 0.73 2.37 1.02", "H 2.17 0.68 2.15", "H 1.40 1.72 3.35", "H 0.78 0.09 3.08", "C -0.89 2.46 -1.62", "C -1.75 0.24 -2.44", "H 0.02 2.37 -2.22", "H -0.67 3.09 -0.76", "H -1.64 2.99 -2.23", "H -2.32 1.20 -0.61", "H -2.15 -0.74 -2.16", "H -0.86 0.08 -3.06", "H -2.50 0.74 -3.06"]}, "run_times": ["the ground state of a molecule in VASP, in PBEsol and then RPBE and then r²SCAN and then HSE06 (21 atoms): 907 s on 16 vCPUs (Intel Xeon).", "a core hole of a molecule in VASP, in PBEsol and then RPBE and then r²SCAN and then HSE06, 3 runs (21 atoms): 242 to 331 s each on 16 vCPUs (AMD EPYC)."]}